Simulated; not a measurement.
{"formula": "CsRbGd2S4", "space_group": "P-6m2", "property": "electric field gradients and quadrupole couplings", "method": {"name": "r²SCAN+rVV10", "program": "dft", "known_error": "In our tests on 74 crystals, none a known magnet or with a U, 83 quadrupole couplings lay typically 10% from the measured ones, but small ones can be far off, and in four salts with nearly degenerate d orbitals Fe's Mössbauer splittings were mostly 1.6 to 3 times too large."}, "notes": ["The gradients are for atoms at rest. Vzz is the tensor's principal value of largest size. A coupling is the size of eQVzz/h, for the isotope's tabulated quadrupole moment Q (Stone, IAEA, INDC(NDS)-0833, 2021). A site's number counts its element's sites in the structure's order.", "Spin–orbit coupling is left out, which can move the gradients at and beside Gd. In our tests it moved some heavy elements' by next to nothing, and Bi's in Bi₂Se₃ by over half.", "The gradient at Gd is less sure than the known error says: in our tests on three metals, Gd's was 0.4 to 1.6 times the measured one.", "The gradients are those of the magnetic state, whose order, uneven filling of the orbitals or slight distortion can give a site a gradient or an asymmetry that the structure's symmetry forbids. Where it makes a site's atoms differ, the largest is given. An NQR line leaves out the hyperfine field of that order, which would split it.", "The remaining notes are on the crystal's structure and ground state.", "The gap in r²SCAN+rVV10 is typically 20 to 30% too narrow, by our tests.", "r²SCAN+rVV10 can choose the wrong magnetic order, or give one to a crystal that really has none."], "values": {"sites": {"Cs": {"Vzz_1e21_V_per_m2": -17.7, "asymmetry": 0.0, "isotope": "133Cs", "quadrupole_coupling_size_MHz": 1.47, "highest_NQR_line_MHz": 0.314}, "Rb": {"Vzz_1e21_V_per_m2": -6.83, "asymmetry": 0.0, "Vzz_axis": "along c", "isotope": "87Rb", "quadrupole_coupling_size_MHz": 22.1, "highest_NQR_line_MHz": 11.0}, "Gd": {"Vzz_1e21_V_per_m2": 5.2, "asymmetry": 0.01, "isotope": "155Gd", "quadrupole_coupling_size_MHz": 160, "highest_NQR_line_MHz": 79.8}, "S1": {"Vzz_1e21_V_per_m2": -0.066, "asymmetry": 0.17, "isotope": "33S", "quadrupole_coupling_size_MHz": 0.11, "highest_NQR_line_MHz": 0.055}, "S2": {"Vzz_1e21_V_per_m2": -0.029, "asymmetry": 0.38, "isotope": "33S", "quadrupole_coupling_size_MHz": 0.049, "highest_NQR_line_MHz": 0.025}}}, "structure": {"cell": {"a": 4.094, "c": 15.633}, "sites": [["Cs", "1a", 0, 0, 0], ["Rb", "1d", "1/3", "2/3", 0.5], ["Gd", "2i", "2/3", "1/3", 0.2566], ["S", "2g", 0, 0, 0.3516], ["S", "2h", "1/3", "2/3", 0.1616]], "relaxed_in": "r²SCAN+rVV10", "starting_structure": "a calculated one from the Open Quantum Materials Database"}, "ground_state": {"method": "r²SCAN+rVV10", "program": "dft", "energy_above_hull_meV_per_atom": 0, "magnetic_order": "antiferromagnetic"}, "run_times": {"this_property": ["r²SCAN+rVV10 single point with electric field gradients (16 atoms, 200 k-points, spin-polarised): 47 s on 16 vCPUs (Intel Xeon)."]}}